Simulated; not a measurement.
{"material": "amorphous SiO₂/largely crystalline HfO₂ with an oxide layer of 75% Sc and 25% Mo", "family": "dipole layers between amorphous silica and largely crystalline hafnia", "design": {"dopant": "Sc", "codopant": "Mo", "share": 25}, "added_cations_1e14_per_cm2": {"Mo": 1.81, "Sc": 5.44}, "method": "Learned potentials made this structure. NEP89 quenched the two films, and PET-MAD relaxed them, and then, with every mass set to 25 u, melted the middle of the stack at 5000 K, held it at 3200 K for 4.5 ps, cooled it to 1400 K in 9 ps and then to 100 K, and relaxed it. r²SCAN at 500 eV (PAW, Γ point, dipole correction) then relaxed it for up to 12 steps, towards 0.12 eV/Å. Atoms tagged 0 stayed where the potentials put them, and those tagged 2 moved as one body. The undoped stacks' and crystalline oxides' values were calculated beforehand in the DFT code, with the same PAW files. A threshold shift is the vacuum step of a blank, which is the same stack with a layer of HfO₂, less this stack's.", "check_against_measurements": "This method missed its check: for six elements, differences between mean shifts were 0.32 V off, where 0.25 was allowed and predicting no change gives 0.44. That supports a large change's direction, and not its size. The other quantities are unchecked. No measured shift was compared for Mo. Measured with Sc alone, in other stacks: −0.05 V for a whole film of its oxide, with fixed charge taken out (Adachi et al., ECS Transactions 11(4), 157, 2007).", "limits": "There is no silicon channel, gate metal or fixed charge, and the layer was put at the interface by hand. The potentials have no explicit long-range electrostatics. PET-MAD's energies favour large dipoles more than r²SCAN's do, so it probably exaggerates differences between layers. The slab's free faces can set its gap. The melt's height is fixed by an assumed volume for each oxide, which the added thickness mostly repeats.", "note": "This is one small glass. Its step scatters from glass to glass by 0.6 to 1.2 V, depending on the layer, so only the mean of many is a prediction. A state's shares are as the DFT code divides it among the atoms, and another division would give other shares.", "zero_of_the_shifts": "The blank only adds HfO₂ to HfO₂, which should shift nothing, yet its vacuum step lies 0.26 ± 0.05 V from that of the stack with no layer, for an unknown cause. So the zero of these shifts is unsure by about that much, and those from the blank were mostly more negative than the measured ones. This layer's mean shift is negative from the blank and positive from the stack with no layer, so the calculation doesn't show which way it moves a threshold.", "threshold_shift_of_all_cells_V": {"mean": -0.052, "standard_error": 0.078, "cells": 125, "mean_from_the_stack_with_no_layer": 0.204}, "r2SCAN": {"vacuum_step_hafnia_less_silica_eV": -1.013, "slab_gap_eV": 2.508, "highest_filled_state_shares": {"Si": 0.0, "O": 0.95, "Hf": 0.05, "Sc": 0.0, "Mo": 0.0}, "lowest_empty_state_shares": {"Si": 0.01, "O": 0.4, "Hf": 0.01, "Sc": 0.02, "Mo": 0.57}, "threshold_shift_V": 0.161, "largest_force_left_eV_per_angstrom": 0.109, "dopants": {"Mo": {"effective_coordination_number": 4.07, "oxygen_bond_angstrom": 1.784, "share_of_its_oxygens_on_Si": 0.11, "share_of_its_oxygens_on_Hf": 0.44}, "Sc": {"effective_coordination_number": 4.77, "oxygen_bond_angstrom": 2.062, "share_of_its_oxygens_on_Si": 0.09, "share_of_its_oxygens_on_Hf": 0.78}}, "Si_O_Si_bridges": 46, "oxygens_on_one_Si": 4, "O_O_bonds": 0}, "structure_from_the_learned_potentials": {"cell_angstrom": [10.5, 10.5, 29.0], "elements": "Si O Si O O O O O O Si O O O O Si Si O Si O Si O O O O Si O Si Si O O Si O O Si Si Si O O O Si O Si O O O Si Si Si Si O O O O O O O O O O O Si Si O O Si O O Si O O O O O O O Hf Hf O O Hf O O O Hf O O Hf O Hf O O Hf O Hf O O Hf Hf O O Hf O O Hf O O O O Hf Hf Hf O O O O O Hf O Hf O O O O O O O O Hf Hf O O O Hf Hf Hf O O O O O O Hf Hf O O O O Sc O O O Sc O O Sc O O O O O Mo Sc O Sc Mo Sc O", "tags": "00010100001101010001111001111001111101100101001000011001000111011110001111212111112121212121211111221211212122221112212222211211122122121222122211111111111111111111111", "positions_angstrom": [[9.522, 5.212, 6.33], [1.116, 10.161, 7.54], [8.882, 2.516, 6.323], [1.699, 9.772, 11.966], [2.77, 6.05, 5.498], [8.2, 3.014, 12.255], [8.828, 3.955, 5.546], [6.67, 3.954, 8.896], [2.35, 8.626, 5.615], [1.227, 9.735, 5.951], [0.713, 7.405, 12.804], [6.878, 5.838, 13.374], [7.623, 1.512, 6.056], [4.56, 8.299, 9.964], [9.323, 7.994, 6.27], [3.37, 4.426, 9.076], [2.025, 3.406, 5.235], [4.542, 7.228, 8.781], [2.175, 1.933, 7.286], [2.749, 0.226, 11.134], [8.185, 0.696, 10.747], [0.811, 1.876, 9.436], [2.503, 1.803, 11.494], [5.944, 7.46, 7.962], [6.15, 8.318, 6.582], [4.215, 10.19, 11.68], [9.914, 6.9, 11.976], [9.648, 8.129, 9.327], [2.69, 0.17, 9.502], [8.635, 5.38, 7.698], [1.447, 2.0, 5.828], [8.074, 8.52, 9.697], [6.128, 2.219, 10.802], [7.097, 7.371, 13.045], [9.386, 3.935, 11.603], [1.454, 2.757, 10.657], [1.71, 0.561, 5.108], [4.241, 3.097, 9.304], [3.32, 7.756, 12.207], [3.375, 7.465, 6.066], [9.518, 6.581, 5.487], [7.33, 1.679, 11.741], [7.717, 8.217, 6.162], [4.234, 5.76, 9.431], [3.365, 7.484, 7.691], [2.111, 4.739, 6.211], [1.994, 8.431, 12.887], [8.258, 4.146, 8.673], [6.875, 0.624, 7.222], [3.033, 4.495, 7.507], [9.944, 7.774, 7.776], [8.57, 7.682, 12.417], [0.242, 3.088, 11.65], [5.924, 9.937, 6.674], [8.842, 2.826, 7.921], [10.114, 9.693, 9.646], [4.935, 7.755, 5.611], [0.576, 4.932, 6.71], [10.242, 9.147, 5.581], [10.21, 7.048, 10.381], [8.519, 10.122, 9.605], [5.772, 2.677, 9.308], [5.98, 1.523, 8.214], [9.155, 4.265, 14.927], [4.559, 8.568, 11.546], [8.97, 4.328, 10.098], [7.497, 9.094, 16.994], [1.67, 0.915, 8.438], [10.326, 1.927, 5.951], [8.086, 10.448, 8.067], [2.101, 4.14, 10.066], [1.832, 4.361, 13.944], [9.691, 4.16, 18.742], [1.176, 0.096, 15.941], [1.352, 4.784, 23.888], [2.825, 7.663, 16.027], [8.357, 6.229, 22.358], [1.403, 1.157, 20.217], [8.276, 9.036, 19.859], [10.008, 8.037, 19.769], [9.986, 6.685, 18.229], [2.68, 8.757, 17.806], [6.6, 2.393, 21.882], [10.233, 2.422, 19.623], [1.345, 2.34, 23.825], [3.718, 6.353, 14.88], [3.1, 3.636, 23.464], [1.315, 6.426, 20.129], [6.602, 3.643, 23.468], [1.606, 3.693, 19.456], [4.855, 10.034, 23.884], [1.111, 5.359, 18.339], [10.098, 7.636, 21.867], [3.077, 7.789, 19.653], [0.235, 1.479, 17.941], [1.355, 8.975, 19.999], [8.272, 5.537, 18.447], [4.756, 2.364, 16.953], [6.605, 10.363, 22.071], [8.357, 10.041, 23.882], [3.102, 2.318, 19.822], [3.105, 5.107, 22.072], [4.421, 3.454, 18.825], [6.529, 8.119, 19.908], [10.101, 10.362, 22.061], [5.025, 7.842, 16.431], [3.099, 2.386, 21.876], [6.528, 6.885, 18.265], [4.855, 0.977, 22.362], [10.104, 8.89, 23.45], [1.352, 0.974, 22.35], [10.093, 2.39, 21.87], [3.108, 6.172, 18.165], [2.297, 8.715, 14.436], [8.324, 6.456, 20.223], [8.353, 2.348, 23.834], [4.855, 6.225, 22.361], [1.066, 3.998, 16.638], [3.106, 8.888, 23.454], [6.615, 7.641, 21.876], [3.108, 7.634, 21.872], [3.106, 10.359, 22.064], [4.849, 4.786, 23.892], [4.835, 4.432, 16.505], [4.758, 8.921, 19.729], [1.354, 7.593, 23.82], [4.829, 1.344, 20.317], [3.718, 4.433, 14.644], [0.432, 5.064, 15.048], [8.364, 7.597, 23.833], [6.604, 5.113, 22.079], [7.035, 8.164, 14.514], [8.352, 0.981, 22.356], [1.354, 6.22, 22.354], [5.003, 5.324, 18.41], [4.847, 2.343, 23.838], [9.854, 8.5, 15.265], [4.86, 7.594, 23.831], [8.354, 4.791, 23.889], [10.103, 5.107, 22.068], [4.811, 6.345, 20.204], [6.61, 8.891, 23.46], [10.1, 3.637, 23.46], [1.355, 10.034, 23.875], [3.354, 2.491, 15.418], [7.565, 6.018, 16.277], [6.306, 1.493, 17.968], [1.542, 10.31, 18.513], [5.121, 0.53, 15.735], [1.198, 6.514, 16.259], [8.43, 1.635, 20.108], [5.218, 1.666, 14.06], [6.793, 4.272, 18.919], [6.732, 0.968, 13.022], [6.562, 2.345, 19.76], [5.149, 3.639, 13.584], [6.503, 2.542, 15.509], [8.904, 0.611, 15.705], [2.989, 1.442, 17.9], [10.231, 9.346, 17.984], [10.06, 9.874, 16.235], [6.98, 0.644, 16.359], [5.968, 8.143, 12.177], [7.236, 4.276, 14.575], [6.744, 7.678, 16.25], [1.593, 2.068, 16.5], [9.715, 5.33, 12.382]]}, "structure_after_r2SCAN": {"cell_angstrom": [10.5, 10.5, 29.0], "elements": "Si O Si O O O O O O Si O O O O Si Si O Si O Si O O O O Si O Si Si O O Si O O Si Si Si O O O Si O Si O O O Si Si Si Si O O O O O O O O O O O Si Si O O Si O O Si O O O O O O O Hf Hf O O Hf O O O Hf O O Hf O Hf O O Hf O Hf O O Hf Hf O O Hf O O Hf O O O O Hf Hf Hf O O O O O Hf O Hf O O O O O O O O Hf Hf O O O Hf Hf Hf O O O O O O Hf Hf O O O O Sc O O O Sc O O Sc O O O O O Mo Sc O Sc Mo Sc O", "tags": "00010100001101010001111001111001111101100101001000011001000111011110001111212111112121212121211111221211212122221112212222211211122122121222122211111111111111111111111", "positions_angstrom": [[9.522, 5.212, 6.33], [1.116, 10.161, 7.54], [8.882, 2.516, 6.323], [1.7, 9.784, 11.874], [2.77, 6.05, 5.498], [8.209, 3.039, 12.223], [8.828, 3.955, 5.546], [6.67, 3.954, 8.896], [2.35, 8.626, 5.615], [1.227, 9.735, 5.951], [0.76, 7.414, 12.783], [6.909, 5.93, 13.27], [7.623, 1.512, 6.056], [4.528, 8.33, 9.928], [9.323, 7.994, 6.27], [3.374, 4.431, 9.074], [2.025, 3.406, 5.235], [4.542, 7.228, 8.781], [2.175, 1.933, 7.286], [2.764, 0.256, 11.098], [8.185, 0.704, 10.756], [0.808, 1.875, 9.433], [2.501, 1.822, 11.478], [5.944, 7.46, 7.962], [6.15, 8.318, 6.582], [4.228, 10.234, 11.639], [9.957, 6.937, 11.944], [9.667, 8.156, 9.32], [2.729, 0.208, 9.47], [8.635, 5.38, 7.698], [1.447, 2.0, 5.828], [8.095, 8.531, 9.7], [6.129, 2.22, 10.795], [7.136, 7.46, 12.958], [9.39, 3.962, 11.588], [1.448, 2.771, 10.646], [1.71, 0.561, 5.108], [4.242, 3.102, 9.297], [3.358, 7.811, 12.201], [3.375, 7.465, 6.066], [9.518, 6.581, 5.487], [7.333, 1.704, 11.746], [7.717, 8.217, 6.162], [4.238, 5.765, 9.433], [3.365, 7.484, 7.691], [2.111, 4.739, 6.211], [2.012, 8.485, 12.84], [8.258, 4.146, 8.673], [6.875, 0.624, 7.222], [3.033, 4.495, 7.507], [9.944, 7.774, 7.776], [8.633, 7.749, 12.374], [0.239, 3.103, 11.638], [5.924, 9.937, 6.674], [8.842, 2.826, 7.921], [10.12, 9.725, 9.628], [4.935, 7.755, 5.611], [0.576, 4.932, 6.71], [10.242, 9.147, 5.581], [10.268, 7.085, 10.356], [8.521, 10.138, 9.608], [5.772, 2.679, 9.306], [5.98, 1.523, 8.214], [9.143, 4.402, 14.867], [4.578, 8.619, 11.505], [8.988, 4.351, 10.081], [7.452, 9.266, 16.875], [1.67, 0.915, 8.438], [10.326, 1.927, 5.951], [8.086, 10.448, 8.067], [2.097, 4.15, 10.054], [1.787, 4.478, 13.838], [9.652, 4.382, 18.595], [1.148, 0.282, 15.831], [1.281, 5.029, 23.753], [2.786, 7.806, 15.97], [8.287, 6.474, 22.223], [1.334, 1.379, 20.076], [8.22, 9.258, 19.723], [9.956, 8.264, 19.634], [9.925, 6.904, 18.102], [2.651, 8.98, 17.689], [6.53, 2.638, 21.747], [10.174, 2.638, 19.48], [1.275, 2.586, 23.691], [3.664, 6.503, 14.797], [3.03, 3.881, 23.33], [1.26, 6.649, 19.993], [6.531, 3.888, 23.334], [1.55, 3.922, 19.339], [4.784, 10.28, 23.75], [1.045, 5.574, 18.218], [10.028, 7.881, 21.732], [3.036, 8.016, 19.524], [0.18, 1.709, 17.796], [1.3, 9.199, 19.856], [8.223, 5.743, 18.308], [4.705, 2.532, 16.851], [6.534, 10.608, 21.937], [8.287, 10.286, 23.748], [3.028, 2.543, 19.694], [3.034, 5.352, 21.938], [4.377, 3.665, 18.709], [6.494, 8.317, 19.768], [10.031, 10.607, 21.926], [4.977, 8.045, 16.29], [3.029, 2.631, 21.742], [6.472, 7.076, 18.127], [4.785, 1.223, 22.228], [10.034, 9.135, 23.316], [1.282, 1.22, 22.215], [10.023, 2.635, 21.736], [3.06, 6.405, 17.998], [2.272, 8.866, 14.369], [8.24, 6.682, 20.082], [8.283, 2.593, 23.699], [4.785, 6.471, 22.226], [1.064, 4.204, 16.518], [3.036, 9.134, 23.32], [6.545, 7.886, 21.741], [3.038, 7.88, 21.737], [3.036, 10.604, 21.929], [4.778, 5.032, 23.758], [4.804, 4.601, 16.378], [4.722, 9.12, 19.612], [1.284, 7.838, 23.685], [4.756, 1.571, 20.184], [3.689, 4.59, 14.519], [0.41, 5.251, 14.914], [8.294, 7.842, 23.698], [6.534, 5.359, 21.944], [7.016, 8.262, 14.406], [8.282, 1.227, 22.221], [1.284, 6.466, 22.219], [4.95, 5.52, 18.276], [4.777, 2.589, 23.704], [9.822, 8.684, 15.116], [4.79, 7.839, 23.696], [8.284, 5.036, 23.755], [10.033, 5.353, 21.934], [4.74, 6.543, 20.061], [6.54, 9.136, 23.326], [10.03, 3.882, 23.326], [1.285, 10.28, 23.74], [3.336, 2.657, 15.288], [7.507, 6.159, 16.175], [6.27, 1.688, 17.847], [1.491, 10.527, 18.356], [5.067, 0.703, 15.649], [1.123, 6.709, 16.137], [8.375, 1.875, 19.979], [5.16, 1.831, 13.968], [6.75, 4.482, 18.786], [6.715, 1.028, 13.034], [6.496, 2.571, 19.631], [5.112, 3.79, 13.457], [6.447, 2.705, 15.404], [8.86, 0.791, 15.575], [2.923, 1.66, 17.772], [10.17, 9.555, 17.846], [10.022, 10.057, 16.089], [6.935, 0.823, 16.237], [6.024, 8.222, 12.061], [7.22, 4.449, 14.577], [6.694, 7.846, 16.15], [1.539, 2.268, 16.352], [9.734, 5.37, 12.343]]}, "run_times": ["melt and quench of 2 cells with the learned potential PET-MAD, 64 runs (167 atoms): 2,486 to 5,265 s each on 4 vCPUs (AMD EPYC, Intel Xeon).", "r²SCAN relaxation, 127 runs (167 atoms): 100 to 968 s each on 16 vCPUs (AMD EPYC, Intel Xeon).", "HSE06 single point, 4 runs (167 atoms): 435 to 449 s each on 16 vCPUs (AMD EPYC)."]}